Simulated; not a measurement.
{"formula": "MgNbOsAl", "space_group": "F-43m", "property": "relaxed structure and formation energy", "method": {"name": "r²SCAN", "program": "dft", "known_error": "On alloys and other crystals with few anions or none in our tests, it missed measured formation enthalpies by 0.05 eV per atom and volumes by 1.5% on average. Its competing phases and elements may have used any of our builds. Put on one zero, their energies agreed within 0.13 meV per atom in nine of ten, but about one magnetic run in fifty ended in another state."}, "notes": ["A learned potential took the relaxation's first steps, and DFT finished it. No distortion of lower symmetry was looked for, except any that an order of spins or orbitals brings, so the crystal may be unstable against one.", "The values with spin–orbit coupling rest on a further run, with no atom moved. All the others leave it out.", "The hull is built from a list of measured and predicted phases of these elements, in the same method. Most of those were relaxed by a learned potential and then loosely by DFT, which in a few left the potential's cell as it was.", "In our tests the cohesive energies of 22 transition metals missed by 0.4 eV per atom on average, and a compound carries its elements' errors in proportion.", "Our list of phases has no other structure of this formula, so none was compared.", "In an intermetallic compound, boride, carbide or silicide of a transition metal, the gap in r²SCAN can be too wide as well as too narrow."], "caution": "Some of these results are doubtful; see the notes after them.", "structure": {"cell": {"a": 6.285}, "sites": [["Mg", "4a", 0, 0, 0], ["Nb", "4c", 0.25, 0.25, 0.25], ["Os", "4b", 0.5, 0.5, 0.5], ["Al", "4d", 0.75, 0.75, 0.75]], "relaxed_in": "r²SCAN", "before_relaxation": {"source": "a calculated one from the Open Quantum Materials Database", "space_group": "F-43m", "cell": {"a": 6.316}, "sites": [["Mg", "4a", 0, 0, 0], ["Nb", "4c", 0.25, 0.25, 0.25], ["Os", "4b", 0.5, 0.5, 0.5], ["Al", "4d", 0.75, 0.75, 0.75]]}}, "values": {"formation_energy_eV_per_atom": -0.378, "energy_above_hull_meV_per_atom": 6, "cohesive_energy_eV_per_atom": 5.34, "band_gap_eV": 0.44, "gap_is_direct": false, "least_direct_gap_eV": 1.25, "density_g_per_cm3": 8.95, "volume_Å3_per_atom": 15.52, "magnetic_order": "none", "formation_energy_with_spin_orbit_eV_per_atom": -0.371, "band_gap_with_spin_orbit_eV": 0.38, "least_direct_gap_with_spin_orbit_eV": 1.18, "dimensions_of_bonding": 3, "is_polar": false, "nearest_neighbours_Å": {"Mg–Al": 2.72, "Nb–Os": 2.72}, "neighbours": {"Mg": "4 Al at 2.72 Å, 4 Nb at 2.72 Å and 6 Os at 3.14 Å", "Nb": "4 Os at 2.72 Å, 4 Mg at 2.72 Å and 6 Al at 3.14 Å", "Os": "4 Nb at 2.72 Å, 4 Al at 2.72 Å and 6 Mg at 3.14 Å", "Al": "4 Mg at 2.72 Å, 4 Os at 2.72 Å and 6 Nb at 3.14 Å"}, "lowest_mixture_of_other_formulas": [{"formula": "Os2NbAl", "space_group": "Fm-3m", "share_of_atoms": 0.357, "formation_energy_eV_per_atom": -0.557, "structure_is_from": "the Materials Project"}, {"formula": "Nb2OsAl3", "space_group": "P6_3/mmc", "share_of_atoms": 0.321, "formation_energy_eV_per_atom": -0.505, "structure_is_from": "OQMD"}, {"formula": "Mg", "share_of_atoms": 0.25}, {"formula": "Nb3Os", "space_group": "Pm-3n", "share_of_atoms": 0.071, "formation_energy_eV_per_atom": -0.308, "structure_is_from": "the Materials Project"}], "energy_above_that_mixture_meV_per_atom": 6}, "notes_on_the_results": {"notes": ["With a gap as narrow as this crystal's, r²SCAN can put the wrong valley lowest, as it does in Ge.", "The formation energy is relative to hcp Mg, bcc Nb, hcp Os and fcc Al.", "No moments survive from a start with parallel spins.", "The band gap is indirect, from L to X. The least direct gap lies at L."]}, "run_times": {"relaxation_and_ground_state": ["The learned potential PET-MAD, first guess at the structure, which DFT may not use (4 atoms): 9 s on 4 vCPUs (Intel Xeon).", "r²SCAN single point, 3 runs (4 atoms): from 6 s (6×6×6 k-mesh) to 8 s (5×5×5 k-mesh, spin-polarised) on 4 vCPUs (Intel Xeon), summing to 21 s.", "r²SCAN relaxation (4 atoms, 5×5×5 k-mesh, 4 steps): 8 s on 4 vCPUs (Intel Xeon).", "r²SCAN single point with band energies, 2 runs (4 atoms, 7×7×7 k-mesh): 8 s (bands at 13 k-points) and 9 s (bands at 74 k-points) on 4 vCPUs (Intel Xeon).", "r²SCAN+SOC single point with band energies (4 atoms, 6×6×6 k-mesh, bands at 9 k-points): 9 s on 4 vCPUs (Intel Xeon).", "Together these used 4.3 vCPU-minutes."]}}